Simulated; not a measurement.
{"material": "amorphous Si₆₆B₂₃Al₆Zr₅ oxynitride with 40% N", "family": "silicate glasses and oxynitrides", "design": {"base": "Si", "second": "B", "second_percent": 23, "third": "Al", "third_percent": 6, "fourth": "Zr", "fourth_percent": 5, "nitrogen": 40}, "nominal_atomic_percent": {"Al": 2.36, "B": 9.03, "N": 24.29, "O": 36.43, "Si": 25.92, "Zr": 1.96}, "method": "One cell of this glass, which learned potentials quenched from the melt and DFT then relaxed. One cell's values scatter about the glass's. Springs kept the hot anions from pairing. So fast a quench leaves more disorder than a real glass has, and the composition may really crystallise or unmix. VASP then calculated the cells in r²SCAN+rVV10 at one k-point, without spin. A cell counts as relaxed if no force is over 0.15 eV/Å. A learned potential proposes how the ions follow a strain or a field, and directions in which it slides are pinned. That can leave one cell's modulus a fifth too high. The moduli are Voigt's averages, an upper bound. Neighbours are counted within 1.32 times the cation's usual distance to its three nearest anions, and their means are over the cations. The mean bond length averages each kind of bond's median. The formation energy is from the elements' crystals and molecules, whose runs had their own cutoff and k-meshes, with no correction. The electrons' responses are plain r²SCAN's. The spectrum is of independent electrons on a finer mesh, with the empty bands raised by HSE06's shift. Tauc's line is fitted where α is 30,000 to 200,000 per cm, and no gap is given where it ends well below the cells' lowest transitions. The index is at 633 nm, from ε∞ in a finite field, with that spectrum's dispersion.", "check_against_measurements": {"summary": "Against measurements on dense films and bulk glasses of oxides and oxynitrides, this method's mean error, and its root-mean-square error in a change, were: density 1% low and 5% (45 cases); Young's modulus 18% low and 21% (29 cases); index 1% high and 3% (34 cases); dielectric constant κ 3% low and 37% (76 cases); Tauc gap 13% low and 23% (31 cases, and 1 with no value). Over amorphous materials of all sorts, they were 1% high and 2% for 50 bond lengths, and 1% high and 13% for 53 coordination numbers. No formation energy or thermal conductivity was compared.", "properties": {"density": {"bar": "met", "least_change_taken_as_resolved": "12%"}, "Young's modulus": {"bar": "missed, with an error in a change of 21% (23% among films), against a bar of 11% and 64% for predicting no change", "least_change_taken_as_resolved": "26%"}, "refractive index": {"bar": "missed, with an error in a change of 4.1% among films, against a bar of 3.5% and 19% for predicting no change", "least_change_taken_as_resolved": "7%"}, "dielectric constant κ": {"bar": "missed, with an error in a change of 37% (45% among films), against a bar of 15% and 90% for predicting no change", "least_change_taken_as_resolved": "57%"}, "Tauc gap": {"bar": "missed, with an error in a change of 23%, against a bar of 9% and 39% for predicting no change", "least_change_taken_as_resolved": "26%"}, "mean bond length": {"bar": "missed, with an error in a change of 2.7% among films, against a bar of 2% and 22% for predicting no change", "least_change_taken_as_resolved": "4%"}, "mean coordination number": {"bar": "missed, with an error in a change of 13% (15% among films), against a bar of 10% and 69% for predicting no change", "least_change_taken_as_resolved": "17%"}}}, "caution": "Some of these results are doubtful; see the notes after them.", "atoms_in_the_cell": {"Al": 2, "B": 9, "N": 25, "O": 37, "Si": 27, "Zr": 2}, "density_g_per_cm3": 2.577, "youngs_modulus_gpa": 112.738, "mean_coordination": 3.8, "mean_bond_length_angstrom": 1.665, "formation_energy_ev_per_atom": -2.058, "static_dielectric_constant": 5.834, "refractive_index": 1.714, "tauc_gap_ev": 4.521, "bulk_modulus_gpa": 76.313, "shear_modulus_gpa": 44.959, "electronic_dielectric_constant": 2.874, "hse06_gap_between_levels_at_gamma_ev": 3.811, "failures": [], "structure_from_the_learned_potential": {"cubic_cell_side_angstrom": 10.908, "positions_angstrom": {"Al": [[1.867, 8.026, 7.628], [8.953, 1.657, 3.859]], "B": [[4.711, 0.98, 7.62], [5.659, 2.162, 1.511], [4.141, 9.399, 3.917], [7.852, 6.859, 9.981], [0.503, 9.57, 6.184], [1.814, 8.522, 4.552], [3.724, 0.714, 2.661], [5.984, 6.642, 0.658], [6.521, 7.423, 8.133]], "N": [[0.9, 2.728, 6.343], [0.56, 5.224, 1.934], [8.227, 0.182, 4.666], [8.176, 10.474, 8.833], [8.581, 10.445, 0.578], [7.198, 5.953, 0.002], [10.19, 4.6, 4.394], [5.854, 6.478, 7.247], [6.044, 8.703, 8.596], [8.868, 1.42, 2.098], [5.101, 7.544, 0.099], [9.801, 6.966, 2.321], [4.253, 1.802, 1.866], [2.023, 4.089, 4.134], [0.025, 2.024, 3.729], [6.088, 3.536, 1.637], [3.81, 9.885, 9.918], [1.637, 8.844, 5.967], [3.229, 0.798, 7.517], [10.293, 10.193, 6.364], [4.958, 4.236, 4.101], [5.682, 0.092, 7.071], [7.804, 6.796, 8.529], [3.432, 4.565, 1.793], [5.99, 6.007, 2.03]], "O": [[0.78, 7.943, 3.877], [9.355, 3.214, 6.461], [7.532, 9.382, 6.42], [4.486, 10.606, 3.212], [1.166, 7.929, 0.867], [1.708, 9.504, 8.586], [4.123, 4.92, 8.517], [2.913, 8.836, 3.807], [10.164, 1.731, 8.426], [2.217, 3.117, 8.364], [8.309, 1.931, 10.26], [6.136, 3.42, 6.276], [5.822, 1.645, 4.315], [1.72, 2.793, 1.662], [0.365, 0.421, 1.385], [5.12, 2.141, 8.29], [8.653, 4.574, 2.086], [10.507, 6.185, 10.503], [3.485, 5.542, 6.032], [10.095, 9.669, 2.757], [5.161, 8.992, 4.674], [10.454, 9.458, 10.017], [3.607, 3.148, 10.458], [7.046, 4.187, 8.439], [10.646, 4.377, 8.444], [3.529, 2.887, 5.952], [3.463, 7.424, 7.91], [1.849, 5.111, 9.906], [1.866, 0.607, 10.015], [7.666, 1.802, 7.707], [6.356, 1.148, 0.964], [7.841, 3.275, 4.394], [8.293, 8.051, 10.476], [0.744, 6.817, 8.161], [9.129, 8.366, 4.686], [8.056, 5.412, 6.12], [2.379, 0.674, 2.97]], "Si": [[6.145, 3.139, 4.697], [10.577, 3.027, 7.532], [9.688, 10.851, 1.775], [6.47, 2.853, 7.748], [1.035, 1.455, 2.499], [0.574, 3.319, 4.73], [9.954, 5.291, 2.792], [7.249, 5.532, 7.546], [0.146, 6.705, 1.06], [4.215, 6.114, 7.395], [6.848, 9.983, 7.818], [0.455, 5.648, 9.204], [8.841, 4.253, 5.363], [2.456, 2.288, 7.011], [10.143, 8.201, 3.435], [2.791, 10.764, 8.894], [8.908, 9.79, 5.529], [5.018, 4.707, 2.445], [2.99, 4.13, 9.326], [4.858, 8.626, 9.838], [8.843, 9.508, 10.114], [7.228, 4.936, 1.36], [1.903, 4.443, 2.479], [3.508, 4.248, 5.054], [8.665, 1.227, 8.823], [7.941, 1.117, 0.714], [3.327, 2.978, 1.096]], "Zr": [[6.191, 10.713, 5.023], [1.315, 9.691, 10.714]]}}, "structure_relaxed_by_dft": {"cubic_cell_side_angstrom": 10.944, "positions_angstrom": {"Al": [[1.92, 8.071, 7.758], [8.953, 1.678, 3.832]], "B": [[4.7, 0.913, 7.66], [5.648, 2.17, 1.52], [4.162, 9.427, 3.946], [7.93, 6.865, 9.999], [0.423, 9.61, 6.299], [1.785, 8.611, 4.688], [3.691, 0.724, 2.662], [6.088, 6.778, 0.73], [6.589, 7.388, 8.114]], "N": [[0.898, 2.682, 6.366], [0.551, 5.235, 1.959], [8.274, 0.191, 4.646], [8.117, 10.548, 8.808], [8.569, 10.499, 0.507], [7.275, 6.041, 0.06], [10.222, 4.592, 4.412], [5.891, 6.44, 7.246], [6.157, 8.666, 8.566], [8.809, 1.423, 2.072], [5.298, 7.801, 0.223], [9.841, 6.976, 2.373], [4.238, 1.817, 1.889], [2.018, 4.046, 4.142], [10.927, 2.031, 3.707], [6.083, 3.552, 1.639], [4.424, 10.294, 9.802], [1.564, 8.891, 6.113], [3.197, 0.76, 7.646], [10.264, 10.269, 6.454], [4.949, 4.206, 4.093], [5.66, 0.073, 7.003], [7.84, 6.719, 8.56], [3.421, 4.566, 1.8], [5.999, 6.025, 2.038]], "O": [[0.763, 8.085, 3.94], [9.407, 3.21, 6.469], [7.544, 9.43, 6.386], [4.444, 10.665, 3.254], [1.06, 7.971, 0.842], [2.006, 9.421, 8.935], [4.143, 4.945, 8.572], [2.919, 8.895, 3.989], [10.171, 1.763, 8.478], [2.238, 3.145, 8.355], [8.253, 1.948, 10.235], [6.104, 3.401, 6.27], [5.881, 1.644, 4.253], [1.692, 2.798, 1.645], [0.266, 0.453, 1.354], [5.14, 2.087, 8.311], [8.661, 4.604, 2.11], [10.509, 6.136, 10.563], [3.509, 5.424, 6.069], [10.087, 9.669, 2.66], [5.257, 8.987, 4.571], [10.415, 9.612, 9.85], [3.6, 3.157, 10.49], [7.029, 4.139, 8.458], [10.693, 4.412, 8.433], [3.515, 2.763, 5.93], [3.486, 7.408, 7.809], [1.841, 5.103, 9.941], [2.064, 0.518, 10.297], [7.692, 1.81, 7.634], [6.329, 1.163, 0.942], [7.863, 3.279, 4.412], [8.371, 8.091, 10.427], [0.745, 6.9, 8.288], [9.166, 8.441, 4.694], [8.074, 5.385, 6.142], [2.328, 0.654, 2.904]], "Si": [[6.159, 3.137, 4.687], [10.619, 3.033, 7.553], [9.62, 10.893, 1.758], [6.456, 2.815, 7.735], [0.988, 1.459, 2.471], [0.562, 3.286, 4.752], [9.976, 5.292, 2.826], [7.262, 5.479, 7.569], [0.1, 6.697, 1.076], [4.249, 6.088, 7.386], [6.82, 10.011, 7.769], [0.45, 5.662, 9.252], [8.875, 4.246, 5.382], [2.457, 2.221, 7.05], [10.167, 8.251, 3.444], [3.015, 10.801, 9.127], [8.929, 9.852, 5.546], [5.014, 4.726, 2.447], [2.998, 4.139, 9.347], [5.18, 8.864, 9.956], [8.802, 9.582, 10.056], [7.231, 4.948, 1.359], [1.895, 4.441, 2.492], [3.509, 4.156, 5.066], [8.647, 1.25, 8.798], [7.909, 1.135, 0.662], [3.314, 2.98, 1.092]], "Zr": [[6.225, 10.748, 4.967], [1.102, 9.765, 10.798]]}}, "notes_on_the_results": {"known_limit": "Over the 6 cells of amorphous Si₆₆B₂₃Al₆Zr₅ oxynitride with 40% N, 3 of the 54 B atoms have only two neighbours. The learned potential's fast quench often leaves such atoms, so boron's coordination here, and the properties that depend on it, needn't be a real glass's."}, "run_times": ["melt and quench on the learned potential PET-MAD-S 1.6 (with VASP's single points, to correct its pressure), 6 runs (97 to 102 atoms): 5,205 to 14,040 s each on 4 vCPUs (AMD EPYC).", "r²SCAN+rVV10 relaxation in VASP, 6 runs (97 to 102 atoms): 360 to 554 s each on 16 vCPUs (AMD EPYC, Intel Xeon).", "r²SCAN response to a field in VASP, 4 runs (97 to 102 atoms): 995 to 1,760 s each on 16 vCPUs (AMD EPYC, Intel Xeon).", "r²SCAN+rVV10 force constants in VASP, 4 runs (97 to 102 atoms): 541 to 752 s each on 16 vCPUs (AMD EPYC).", "r²SCAN+rVV10 elastic constants in VASP, 6 runs (97 to 102 atoms): 755 to 1,125 s each on 16 vCPUs (AMD EPYC).", "HSE06 levels in VASP, 4 runs (97 to 102 atoms): 113 to 187 s each on 16 vCPUs (AMD EPYC, Intel Xeon).", "r²SCAN optical spectrum in VASP, 4 runs (97 to 102 atoms): 351 to 695 s each on 16 vCPUs (AMD EPYC)."]}